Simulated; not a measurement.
{"formula": "Cs2TeBr6", "space_group": "Fm-3m", "property": "an insulator's quasiparticle gap, as photoemission measures it", "method": {"name": "a repeat of G₀W₀, starting from the crystal as relaxed in r²SCAN+rVV10", "program": "VASP 6.6.1", "settings": {"start": "r²SCAN"}, "as_run": ["G₀W₀ was repeated only on a coarser k-mesh and with the smaller bases, with no estimate of the repeat's own error. The corrections for finer meshes and for the largest basis are our DFT code's in both results, and are unchecked."], "by_quantity": ["band gap, least direct gap: G₀W₀ from r²SCAN"], "the_first_calculation_in_general": "One step of many-body perturbation theory corrects a starting functional's band edges for screened exchange and correlation. Excitons, phonons and spin–orbit coupling, which usually lower absorption edges, are left out. Started from r²SCAN it averaged 0.1 eV above 24 simple solids' measured gaps, and started from HSE06 0.3, scattering by 0.2. From r²SCAN, shallow filled d levels left gaps too narrow, by 1.4 eV in CuCl and 0.5 in ZnO, probably partly because our basis is incomplete. Our DFT code calculates the quasiparticle levels. Our own scripts extrapolate them in plane waves and k-points, interpolate the corrections onto the crystal's denser bands, and for heavy atoms may estimate spin–orbit coupling from its effect in r²SCAN."}, "caution": "Some of these results are doubtful; see the notes after them.", "structure": {"cell": {"a": 10.866}, "sites": [["Cs", "8c", 0.25, 0.25, 0.25], ["Te", "4a", 0, 0, 0], ["Br", "24e", 0.2499, 0, 0]], "relaxed_in": "r²SCAN+rVV10", "starting_structure": "a measured one from the Crystallography Open Database"}, "values": {"band_gap_by_G₀W₀_from_r²SCAN_in_eV": 3.44, "least_direct_gap_by_G₀W₀_from_r²SCAN_in_eV": 3.76, "excess_of_the_least_direct_gap_over_the_band_gap_by_G₀W₀_from_r²SCAN_in_eV": 0.32}, "notes_on_the_results": {"notes": ["VASP repeated G₀W₀ from r²SCAN on the ground state's structure, with its own PAW files, on 8 k-points. A band edge lies off that mesh, so the two codes are taken to differ there as they do on it. VASP also repeated the runs that extrapolate the basis, up to a cutoff of 165 eV in the screening, on a coarse mesh. The corrections for finer meshes and higher cutoffs are our DFT code's.", "Band gap by G₀W₀: 3.44 eV with VASP's runs in place of those of our DFT code, against 3.37 from our DFT code alone. The least direct gap is 3.76 eV, against 3.69.", "G₀W₀ was repeated only on a coarser k-mesh and with the smaller bases, with no estimate of the repeat's own error. The corrections for finer meshes and for the largest basis are our DFT code's in both results, and are unchecked."]}, "run_times": {"this_calculation": ["VASP, G₀W₀@r²SCAN quasiparticle energies with their ground state, 3 runs (9 atoms): from 3.3 min (1 k-point, 832 bands, 100 eV screening cutoff) to 9.3 min (2×2×2 k-mesh, 832 bands, 100 eV screening cutoff) on 16 vCPUs, summing to 17 min.", "VASP, G₀W₀@r²SCAN quasiparticle energies with their ground state (9 atoms, 1 k-point, 1,620 bands, 165 eV screening cutoff): 5.0 min on 60 vCPUs (AMD EPYC).", "Together these used 9.5 vCPU-hours."]}}